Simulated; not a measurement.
{"formula": "C2H8INS", "space_group": "P2_1/c", "property": "relaxed structure and formation energy", "method": {"name": "r²SCAN+rVV10", "program": "dft", "known_error": "On molecular and organic crystals with hydrogen in our tests, none with a Hubbard U, it put 14 formation energies 0.1 eV per atom below their measured enthalpies, and made volumes 5% too small, on average. Its competing phases and elements may have used any of our builds. Put on one zero, their energies agreed within 0.13 meV per atom in nine of ten, but about one magnetic run in fifty ended in another state."}, "notes": ["The values with spin–orbit coupling rest on a further run, with no atom moved. All the others leave it out.", "The hull is built from a list of measured and predicted phases of these elements, in the same method. Most of those were relaxed by a learned potential and then loosely by DFT, which in a few left the potential's cell as it was.", "The formation energy leaves out zero-point energy, which matters with so much hydrogen, and in our tests those of compounds rich in N–H bonds lay 0.06 to 0.19 eV per atom below their measured enthalpies.", "The cohesive energy is relative to free atoms, and not to free molecules.", "An organic compound can lie far above the hull and still keep, since its bonds change only over high barriers.", "The groups are judged by their atoms' distances, and leave out bonds to metals.", "A label such as C1 counts that element's sites, in the structure's order.", "The formation energy is relative to graphite, H₂ molecules, N₂ molecules, orthorhombic S₈ and solid I₂.", "Our list of phases has no other structure of this formula, so none was compared.", "In a crystal of molecules, the gap in r²SCAN+rVV10 was typically 35 to 45% narrower than by G₀W₀ in our tests.", "With spin–orbit coupling a gap in r²SCAN+rVV10 is usually too narrow, so it needn't be nearer the real one than the gap without."], "values": {"formation_energy_eV_per_atom": -0.256, "energy_above_hull_meV_per_atom": 73, "cohesive_energy_eV_per_atom": 3.6, "band_gap_eV": 4.43, "gap_is_direct": true, "least_direct_gap_eV": 4.43, "density_g_per_cm3": 2.21, "volume_Å3_per_atom": 11.86, "magnetic_order": "none", "formation_energy_with_spin_orbit_eV_per_atom": -0.254, "band_gap_with_spin_orbit_eV": 4.27, "least_direct_gap_with_spin_orbit_eV": 4.27, "covalent_groups_of_non_metals_per_formula_unit": {"C2H8NS": 1}, "dimensions_of_bonding": 0, "is_polar": false, "nearest_neighbours_Å": {"H–N": 1.03, "C–H": 1.09, "H–S": 1.36, "H–I": 2.52}, "neighbours": {"C1": "2 H at 1.09 Å (108° apart), 1 C at 1.51 Å and 1 S at 1.82 Å (C–C–S 113°)", "C2": "2 H at 1.09 Å (109° apart), 1 N at 1.49 Å and 1 C at 1.51 Å (N–C–C 112°)", "H1, H2, H3 and H4": "1 C at 1.09 Å", "H5": "1 S at 1.36 Å, facing 1 I at 2.72 Å (S–H···I 160°)", "H6 and H7": "1 N at 1.03 to 1.04 Å, facing 1 I at 2.52 to 2.68 Å (N–H···I 154 to 165°)", "H8": "1 N at 1.03 Å, facing 1 I at 2.90 Å (N–H···I 132°)", "N": "3 H (2 at 1.03 and 1 at 1.04 Å) and 1 C at 1.49 Å", "S": "1 H at 1.36 Å and 1 C at 1.82 Å", "I": "1 H at 2.52 Å"}, "lowest_mixture_of_other_formulas": [{"formula": "NH4I", "space_group": "P4/nmm", "share_of_atoms": 0.462, "formation_energy_eV_per_atom": -0.499, "structure_is_from": "the Materials Project"}, {"formula": "CH4", "space_group": "I-43m", "share_of_atoms": 0.385, "formation_energy_eV_per_atom": -0.258, "structure_is_from": "the Materials Project"}, {"formula": "C", "share_of_atoms": 0.077}, {"formula": "S", "share_of_atoms": 0.077}], "energy_above_that_mixture_meV_per_atom": 73}, "measured": ["The calculation began from the structure of COD 4514572 (doi:10.1021/acsami.9b00210).", "Measured: volume 11.91 Å³/atom (150 K, diffraction)."], "structure": {"cell": {"a": 7.798, "b": 9.094, "c": 8.923, "beta": 103.04}, "sites": [["C", "4e", 0.1267, 0.1804, 0.2887], ["C", "4e", 0.1642, 0.0692, 0.1748], ["H", "4e", -0.0155, 0.1857, 0.2776], ["H", "4e", 0.1166, 0.5391, 0.6985], ["H", "4e", 0.104, 0.1003, 0.0566], ["H", "4e", 0.1874, 0.1487, 0.4069], ["H", "4e", 0.3659, 0.1541, 0.831], ["H", "4e", 0.3748, 0.5373, 0.6187], ["H", "4e", 0.4126, 0.144, 0.1457], ["H", "4e", 0.4232, 0.0336, 0.2964], ["N", "4e", 0.3564, 0.0529, 0.1847], ["S", "4e", 0.1972, 0.1343, 0.7523], ["I", "4e", 0.3495, 0.72, 0.9799]], "relaxed_in": "r²SCAN+rVV10", "before_relaxation": {"source": "a measured one from the Crystallography Open Database", "space_group": "P2_1/c", "cell": {"a": 7.457, "b": 9.077, "c": 9.38, "beta": 102.68}, "sites": [["C", "4e", 0.1408, 0.1826, 0.2804], ["C", "4e", 0.1811, 0.0666, 0.1724], ["H", "4e", 0.0095, 0.1847, 0.2753], ["H", "4e", 0.1245, 0.5263, 0.6888], ["H", "4e", 0.1291, 0.0981, 0.0731], ["H", "4e", 0.201, 0.1533, 0.3787], ["H", "4e", 0.3538, 0.1058, 0.8351], ["H", "4e", 0.4051, 0.5406, 0.6558], ["H", "4e", 0.4281, 0.1178, 0.1454], ["H", "4e", 0.4353, 0.0498, 0.2868], ["N", "4e", 0.3826, 0.0464, 0.1921], ["S", "4e", 0.2158, 0.1348, 0.7468], ["I", "4e", 0.33, 0.7136, 0.9861]]}}, "notes_on_the_results": {"notes": ["DFT reaches this structure both by itself and after a learned potential has taken the relaxation's first steps. No distortion of lower symmetry was looked for, except any that an order of spins or orbitals brings, so the crystal may be unstable against one.", "The strongest bonds, judged by their lengths, form separate C₂H₈NS groups and single I atoms, and the shortest contact between those is H–H at 2.24 Å. That joins two of one kind of part, and not parts of different kinds. Between atoms other than H it is N–I at 3.53 Å.", "The relaxed crystal is itself among the listed phases, and the Materials Project or the COD lists a sample in its space group.", "No moments survive from a start with parallel spins.", "The band gap is direct, at Γ. The valence bands are as high at the zone-boundary point k = (0.5, 0, 0), to within 0.01 eV. Here k is in the reciprocal axes of the conventional cell."]}, "run_times": {"relaxation_and_ground_state": ["The learned potential PET-MAD, first guess at the structure, which DFT may not use (52 atoms): 35 s on 4 vCPUs (AMD EPYC).", "r²SCAN+rVV10 single point, 3 runs (52 atoms): from 3 s (12 k-points) to 15 s (16 k-points, spin-polarised) on 16 vCPUs, summing to 30 s.", "r²SCAN+rVV10 relaxation, 4 runs (52 atoms): from 9 s (60 k-points, 2 steps) to 62 s (16 k-points, 13 steps) on 16 vCPUs, summing to 99 s.", "r²SCAN+rVV10 single point with band energies, 2 runs (52 atoms, 16 k-points): 6 s (bands at 20 k-points) and 10 s (bands at 68 k-points) on 16 vCPUs (AMD EPYC).", "r²SCAN+rVV10+SOC single point with band energies, 2 runs (52 atoms, 12 k-points): 12 s (bands at 13 k-points) and 12 s (with a search for the band edges over many further k-points) on 16 vCPUs (AMD EPYC).", "Together these used 47 vCPU-minutes."]}}